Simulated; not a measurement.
{"formula": "Ta2NbFe3", "space_group": "P4/mmm", "property": "optical response and colour of a metal", "method": {"name": "r²SCAN", "program": "dft", "known_error": "In our tests on 21 metals, its reflectance near 633 nm missed the measured one by 4 percentage points in the median, but by 19 to 28 in copper, TiN and AuAl₂, and in an earlier test by 38 in VN."}, "notes": ["The spectrum is that of independent particles, without local fields or spin–orbit coupling. The free electrons' damping isn't calculated, but taken as 0.1 eV. The transitions between bands are smeared by 0.1 eV, and their lifetimes, which would smooth peaks and dips, are left out.", "A reflectance is a flat surface's at normal incidence, and the colour is that of its mirror reflection in daylight. They and ε are means over polarisations. The film is free-standing and has that mean ε, and the sunlight is AM1.5G. The sphere is far smaller than the wavelength, and a value for a range is a mean over photon energy.", "These are the figures of the magnetic order that is given, and can change much with that order. The plasma energy and colour can be far off if the moments are false.", "The lowest plasmon is taken as the first energy at which ε₁ rises through zero with an ε₂ under 2, or under 5 if that zero is sharp. The strongest peak of energy loss can lie far higher. Over 8 eV ε₁ often grazes zero, so the plasmon can be many eV wide, and another zero could have counted. Its energy hasn't been tested against measurement.", "The remaining notes are on the crystal's structure and ground state.", "r²SCAN puts the magnetic metals Cr, Fe and Co too low in energy beside many of their compounds, so one that has been made can seem unstable, most of all where that element is among its competing phases.", "r²SCAN can give a metal moments that are too large, or that the real one lacks, and can choose the wrong order."], "structure": {"cell": {"a": 3.066, "c": 9.208}, "sites": [["Ta", "2g", 0, 0, 0.3337], ["Nb", "1a", 0, 0, 0], ["Fe", "1d", 0.5, 0.5, 0.5], ["Fe", "2h", 0.5, 0.5, 0.1696]], "relaxed_in": "r²SCAN", "starting_structure": "a calculated one from the Alexandria database"}, "values": {"unscreened_plasma_energy_of_free_electrons_eV": 5.18, "least_unscreened_plasma_energy_over_polarisations_eV": 4.79, "polarisation_of_plasmon_and_onset": "across c", "lowest_plasmon_eV": 20.71, "interband_onset_eV": null, "reflectance_percent": {"450 nm": 54, "550 nm": 53, "633 nm": 54, "650 nm": 54}, "permittivity_at_633_nm": {"ε1": 3.5, "ε2": 23}, "interband_ε2": {"0.5 eV": 31, "0.75 eV": 26, "1 eV": 29, "1.25 eV": 35, "1.5 eV": 27, "2 eV": 22, "3 eV": 21, "5 eV": 14}, "colour_CIELAB": {"L*": 78, "a*": 1, "b*": -1, "C*": 1}, "sunlight_absorbed_by_an_opaque_piece_percent": 41, "daylight_through_a_10_nm_film_percent": 19, "width_of_hyperbolic_range_eV": 0.0, "absorption_of_a_small_sphere_in_water_um2_per_um3": {"400 to 700 nm": 11, "700 to 1350 nm": 4.6}, "mean_interband_ε2_from_800_to_2500_nm": 30}, "ground_state": {"method": "r²SCAN", "program": "dft", "energy_above_hull_meV_per_atom": 63, "magnetic_order": "ferromagnetic"}, "notes_on_the_results": {"notes": ["The free electrons' plasma energy is 5.18 eV (5.4 across c and 4.8 along c). The plasmon is given for light polarised across c, where the crystal conducts best. That polarisation's ε₁ first rises through zero at 0.97 eV, but with an ε₂ of 32 that is too damped to count as a plasmon. The lowest zero that is sharp, or has little loss, is the plasmon at 20.71 eV.", "Up to 8 eV, the mean ε₂ of the transitions between bands has a local peak of 35 at 1.2 eV. For light polarised across c, the ε₂ of the transitions between bands is already over 1 at 0.3 eV, the lowest energy that is looked at, so no onset is given. A clear window, in which it stays under 1 just above the plasmon, is looked for only where the plasmon lies under 5 eV.", "The absorption of a small sphere of it in water has no strong, clear peak between 0.5 and 5 eV, but rises to 38 μm² per μm³ by 5 eV. The sphere's plasmon needs ε₁ near −3.5 and a small ε₂.", "From 3.50 eV to 3.76 eV, ε₁ is negative for one polarisation and positive for another, and that is the widest of several such stretches. But to count as hyperbolic it has to be larger in size than ε₂ in both, and no such range is 0.05 eV wide. Within that stretch it comes nearest at 3.72 eV, where ε is −0.54 + 18i across c and 0.57 + 18i along c."]}, "run_times": {"this_property": ["r²SCAN single point with independent-particle optics (6 atoms, 1,024 k-points, 106 bands, k·p interpolation between the k-points, spin-polarised): 3.1 min on 4 vCPUs (AMD EPYC)."]}}